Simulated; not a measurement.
{"formula": "K2Zr3OF12", "space_group": "R-3m", "property": "effective masses", "method": {"name": "r²SCAN without spin–orbit coupling or phonons, as the bare bands' conductivity masses, averaged over each edge's carriers at 300 K", "program": "The DFT code and BoltzTraP2 26.3.1"}, "notes": ["A carrier's mass is the harmonic mean over directions.", "The distance to the next band is the least at one k-point, among the states within 0.1 eV of the edge.", "A density-of-states mass gives the effective density of states at 300 K, and can lie under the conductivity mass where a band isn't parabolic.", "Values are capped at 50 mₑ. A heavier mass is only rough, and the interpolation's noise can make it far too light.", "Coordinates of k are in the reciprocal axes of the conventional cell.", "The remaining notes are on the crystal's structure and ground state.", "The gap of a halide in r²SCAN is typically 25 to 35% too narrow, by our tests."], "caution": "Some of these results are doubtful; see the notes after them.", "values": {"electron_mass_mₑ": "over 50", "electron_masses_by_direction_mₑ": {"in the ab plane": 42, "along c": "over 50"}, "electron_density_of_states_mass_mₑ": 29, "effective_density_of_conduction_states_at_300_K_per_cm3": 3.8e+21, "conduction_bottom_at": "zone-boundary point k = (0, 0, 1.5)", "distance_to_the_next_conduction_band_eV": 0.0, "hole_mass_mₑ": 45, "hole_masses_by_direction_mₑ": {"in the ab plane": 31, "along c": "over 50"}, "hole_density_of_states_mass_mₑ": 22, "effective_density_of_valence_states_at_300_K_per_cm3": 2.6e+21, "valence_top_at": "near k = (0.12, 0.13, 1.5)", "distance_to_the_next_valence_band_eV": 0.0}, "structure": {"cell": {"a": 7.697, "c": 28.701}, "sites": [["K", "3a", 0, 0, 0], ["K", "3b", 0, 0, 0.5], ["K", "6c", 0, 0, 0.1371], ["Zr", "18h", 0.1513, 0.8487, 0.2707], ["O", "6c", 0, 0, 0.286], ["F", "18f", 0.349, 0, 0], ["F", "18h", 0.1118, 0.8882, 0.5914], ["F", "18h", 0.1442, 0.8558, 0.2016], ["F", "18h", 0.162, 0.838, 0.9228]], "relaxed_in": "r²SCAN", "starting_structure": "a measured one from the Crystallography Open Database"}, "ground_state": {"method": "r²SCAN", "program": "dft", "energy_above_hull_meV_per_atom": 0, "magnetic_order": "none"}, "notes_on_the_results": {"notes": ["The conduction band comes within 0.02 eV of its bottom at a point near k = (0.12, 0.13, 1.5) too.", "Electrons, whose edge lies at the zone-boundary point k = (0, 0, 1.5): 41.7 mₑ in the ab plane and 670 along c, with a harmonic mean of 61. Their band comes within 0.02 eV of that edge at a point near k = (0.12, 0.13, 1.5), where the gap counts as direct. Their density-of-states mass, with all bands and valleys, is 28.6 mₑ. Two bands meet at the edge.", "Holes, whose edge lies at a point near k = (0.12, 0.13, 1.5): 31.0 mₑ in the ab plane and 470 along c, with a harmonic mean of 45.0. Their density-of-states mass, with all bands and valleys, is 22.0 mₑ. At the edge's own wavevector, the next band lies 0.20 eV lower. Among the states within 0.1 eV of the edge, that vertical distance falls to zero."], "on_the_method": {"known_error": "We have no test on bands as narrow as its electrons' and holes', whose masses depend strongly on the functional, and whose real carriers often hop as small polarons."}}, "run_times": {"this_property": ["r²SCAN single point with band energies, 4 runs (36 atoms, 25 k-points): from 15 s (bands at 20 k-points) to 1.8 min (bands at 320 k-points) on 16 vCPUs (AMD EPYC), summing to 3.8 min.", "r²SCAN single point with band energies (36 atoms, 25 k-points, bands at 2 k-points): 15 s on 4 vCPUs (AMD EPYC).", "BoltzTraP2, band interpolation and Boltzmann transport (36 atoms, 11 bands, 86 irreducible k-points): 6 s on 4 vCPUs (AMD EPYC).", "Together these used 62 vCPU-minutes."]}}